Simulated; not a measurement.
{"formula": "Se2S", "space_group": "P2_1", "property": "shifts of the vibrations at Γ with pressure", "method": {"name": "harmonic modes at Γ, from force constants by displacements in r²SCAN+rVV10, in cells with 2% less and more volume, with the shape and atoms relaxed", "program": "The DFT code, with our own scripts for the modes and their slopes", "known_error": "In our tests on 14 insulators without moments, half of 62 measured slopes, all under 10 cm⁻¹ per GPa, were met within 0.4, and nine in ten within 1.1."}, "notes": ["A Grüneisen parameter is −d ln ν/d ln V, and a slope is that times the frequency over the bulk modulus, both at zero pressure and 0 K.", "Under 50 cm⁻¹ neither a Grüneisen parameter nor a slope counts as a value, since a small error in the forces can change them much.", "In our tests, two codes' Grüneisen parameters differed by up to 0.15 for lines above 170 cm⁻¹, and mostly by up to 0.4 for those from 90 to 150, and none under 90 was compared. For a line near 90 cm⁻¹ that pressure softens fast, they were −5.9 and −4.4.", "Polar modes are taken at their transverse frequencies.", "The cell's angles change too, so the axes' changes needn't add up to the volume's.", "The remaining notes are on the crystal's structure and ground state.", "The gap in r²SCAN+rVV10 is typically 20 to 30% too narrow, by our tests."], "caution": "The crystal's structure or ground state is in some doubt; see the notes after the results.", "structure": {"cell": {"a": 4.089, "b": 8.247, "c": 4.764, "beta": 89.32}, "sites": [["Se", "2a", -0.0172, 0, 0.4269], ["Se", "2a", 0.3748, 0.6044, 0.2187], ["S", "2a", -0.0367, 0.197, 0.1092]], "relaxed_in": "r²SCAN+rVV10", "starting_structure": "a calculated one from the Alexandria database"}, "values": {"highest_mode_slope_cm-1_per_GPa": 2.4, "highest_mode_gruneisen_parameter": 0.09, "least_gruneisen_parameter_of_modes_from_50_cm-1": -0.33, "modes": [{"frequency_cm-1": 29, "symmetry": "A", "allowed_in": "Raman and infrared", "gruneisen_parameter": null, "slope_cm-1_per_GPa": null, "kinetic_energy_and_motion": "Se 82%, S 18%"}, {"frequency_cm-1": 36, "symmetry": "A", "allowed_in": "Raman and infrared", "gruneisen_parameter": null, "slope_cm-1_per_GPa": null, "kinetic_energy_and_motion": "Se 84%, S 16%"}, {"frequency_cm-1": 65, "symmetry": "B", "allowed_in": "Raman and infrared", "gruneisen_parameter": 3.0, "slope_cm-1_per_GPa": 15.6, "kinetic_energy_and_motion": "Se 87%"}, {"frequency_cm-1": 98, "symmetry": "A", "allowed_in": "Raman and infrared", "gruneisen_parameter": 2.0, "slope_cm-1_per_GPa": 15.2, "kinetic_energy_and_motion": "Se 82%, S 18%"}, {"frequency_cm-1": 98, "symmetry": "B", "allowed_in": "Raman and infrared", "gruneisen_parameter": 1.4, "slope_cm-1_per_GPa": 10.5, "kinetic_energy_and_motion": "Se 80%, S 20%"}, {"frequency_cm-1": 154, "symmetry": "B", "allowed_in": "Raman and infrared", "gruneisen_parameter": 0.3, "slope_cm-1_per_GPa": 3.4, "kinetic_energy_and_motion": "Se 84%, S 16%"}, {"frequency_cm-1": 159, "symmetry": "A", "allowed_in": "Raman and infrared", "gruneisen_parameter": 0.2, "slope_cm-1_per_GPa": 2.8, "kinetic_energy_and_motion": "Se 88%"}, {"frequency_cm-1": 182, "symmetry": "A", "allowed_in": "Raman and infrared", "gruneisen_parameter": 0.31, "slope_cm-1_per_GPa": 4.4, "kinetic_energy_and_motion": "S 68%, Se 32%"}, {"frequency_cm-1": 182, "symmetry": "B", "allowed_in": "Raman and infrared", "gruneisen_parameter": 0.4, "slope_cm-1_per_GPa": 5.7, "kinetic_energy_and_motion": "S 67%, Se 33%"}, {"frequency_cm-1": 233, "symmetry": "A", "allowed_in": "Raman and infrared", "gruneisen_parameter": -0.14, "slope_cm-1_per_GPa": -2.6, "kinetic_energy_and_motion": "Se 100%"}, {"frequency_cm-1": 234, "symmetry": "B", "allowed_in": "Raman and infrared", "gruneisen_parameter": -0.14, "slope_cm-1_per_GPa": -2.5, "kinetic_energy_and_motion": "Se 99%"}, {"frequency_cm-1": 328, "symmetry": "A", "allowed_in": "Raman and infrared", "gruneisen_parameter": -0.32, "slope_cm-1_per_GPa": -8.2, "kinetic_energy_and_motion": "S 76%, Se 24%; stretches Se–S"}, {"frequency_cm-1": 329, "symmetry": "B", "allowed_in": "Raman and infrared", "gruneisen_parameter": -0.33, "slope_cm-1_per_GPa": -8.4, "kinetic_energy_and_motion": "S 75%, Se 25%; stretches Se–S"}, {"frequency_cm-1": 349, "symmetry": "A", "allowed_in": "Raman and infrared", "gruneisen_parameter": 0.09, "slope_cm-1_per_GPa": 2.5, "kinetic_energy_and_motion": "S 75%, Se 25%; stretches Se–S"}, {"frequency_cm-1": 350, "symmetry": "B", "allowed_in": "Raman and infrared", "gruneisen_parameter": 0.09, "slope_cm-1_per_GPa": 2.4, "kinetic_energy_and_motion": "S 74%, Se 26%; stretches Se–S"}], "bulk_modulus_GPa": 13, "percent_change_of_axes_for_1_percent_of_volume": {"a": 0.52, "b": 0.46, "c": 0.02}}, "ground_state": {"method": "r²SCAN+rVV10", "program": "dft", "energy_above_hull_meV_per_atom": 41, "magnetic_order": "none"}, "notes_on_the_results": {"notes": ["A separate calculation of its harmonic spectrum, by frozen waves, found no imaginary mode at its own wavevectors.", "The remaining notes are on the crystal's structure and ground state.", "Another structure of this formula, one built by analogy with a form of TeSe₂, in space group C2, lies 6 meV per atom below the crystal."]}, "run_times": {"this_property": ["r²SCAN+rVV10 relaxation in a fixed cell, 7 runs (6 atoms, 240 k-points): from 9 s (1 step) to 38 s (7 steps) on 16 vCPUs (AMD EPYC), summing to 2.3 min.", "r²SCAN+rVV10 finite-difference Γ-point phonons with their ground state, 3 runs (6 atoms, 108 k-points): 33 to 79 s each on 16 vCPUs, summing to 3.2 min.", "Together these used 88 vCPU-minutes."]}}